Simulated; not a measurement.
{"formula": "CrOCl", "space_group": "Pmmn", "property": "relaxed structure and ground state", "method": {"name": "PBE+U (U = 2.8 eV on Cr)", "program": "dft", "in_general": "The crystal is relaxed with density functional theory in a plane-wave PAW code, using PBE+U, with spin. That is PBE, a GGA functional, with Dudarev's U of 2.4 eV on V, 2.8 eV on Cr, 3.9 eV on Mn, 3.5 eV on Fe, 3.32 eV on Co, 6.2 eV on Ni, 4.38 eV on Mo and 6.2 eV on W. DFT starts from a learned potential's guess (PET-MAD or PET-OMat) where that lies near the starting structure, and from the starting structure too where the guess goes far. A few collinear magnetic orders are tried wherever a moment survives, and the relaxation keeps the starting symmetry unless such an order, or an order of the orbitals, lowers it. All this is at 0 K, for perfectly ordered crystals, without zero-point energy, spin–orbit coupling or long-range dispersion forces. Each U acts on the metal's d orbitals, made orthogonal to its neighbours' orbitals. The values are those that Wang et al. use (2021, Sci. Rep. 11, 15496), but we refitted V's, Cr's and Fe's to measured enthalpies, since theirs act on other orbitals and are too strong on these. With a U the d electrons can settle in several states. So where a magnetic ion's electrons have a choice of orbitals, or a magnet has little or no gap, the DFT code searches for the lowest state within the cell. Where its orbitals have less symmetry than the crystal, the atoms are free to follow.", "caveats": ["The reference energies of O₂, F₂, Cl₂ and each metal with a U, and most values of U, were fitted to measured formation enthalpies, which may have included this crystal's."]}, "caution": "Some of these results are doubtful; see the notes after them.", "structure": {"origin_choice": 2, "cell": {"a": 3.231, "b": 3.911, "c": 8.803}, "sites": [["Cr", "2a", 0.25, 0.25, 0.0971], ["O", "2b", 0.25, 0.75, 0.0464], ["Cl", "2b", 0.25, 0.75, 0.709]], "relaxed_in": "PBE+U (U = 2.8 eV on Cr)", "starting_structure": "a calculated one from the Materials Project", "before_relaxation": {"space_group": "Pmmn", "origin_choice": 2, "cell": {"a": 3.19, "b": 3.867, "c": 7.952}, "sites": [["Cr", "2a", 0.25, 0.25, 0.106], ["O", "2b", 0.25, 0.75, 0.0522], ["Cl", "2b", 0.25, 0.75, 0.6814]]}}, "values": {"volume_Å3_per_atom": 18.54, "density_g_per_cm3": 3.09, "formation_energy_eV_per_atom": -1.933, "band_gap_eV": 1.52, "least_direct_gap_eV": 1.66, "magnetic_order": "ferromagnetic", "net_spin_moment_μB_per_formula_unit": 3.0, "largest_atomic_spin_moment_μB": 2.51}, "notes_on_the_results": {"notes": ["Relaxed CrOCl: space group Pmmn, 6 atoms in the primitive cell, 18.54 Å³ per atom, 3.09 g/cm³", "Neighbours: Cr has 4 O (2 at 2.01 and 2 at 2.05 Å) and 2 Cl at 2.35 Å [CrO₄Cl₂ octahedron, angles 82 to 104°]. O has 4 Cr (2 at 2.01 and 2 at 2.05 Å). Cl has 2 Cr at 2.35 Å (87° apart). The shortest Cr–Cr distance is 3.06 Å.", "The strongest bonds, judged by their lengths, form layers, and the shortest contact between those is Cl–Cl at 4.47 Å.", "Formation energy: −1.933 eV per atom, from Cr's fitted energy, O₂'s fitted energy and Cl₂'s fitted energy.", "Magnetism: undecided, since the lowest states are too close to rank with confidence. One has opposed spins and no net moment, and the results here are for another, which is ferromagnetic, with a net moment of 3.00 μB per formula unit (μ₀M = 0.629 T). The pairs that O bridges at over 140° are Cr–O–Cr at 3.91 Å (154°). The moments within atomic spheres, whose radii are about 0.4 of each atom's shortest bond and so grow with it, are Cr 2.51, O −0.06 μB.", "This is the lowest state found from 15 collinear starts. On the structure relaxed from parallel spins, rougher runs with fewer k-points give the states these energies in meV per Cr, by the share of Cr–Cr pairs that are opposed: parallel, 0; none at 3.06 Å, none at 3.91 Å and all at 7.53 Å, 0.0; 1/4 at 3.06 Å, none at 3.91 Å and 3/4 at 7.53 Å, +5.6; half at 3.06 Å, none at 3.91 Å and half at 7.53 Å, +12.9; half at 3.06 Å, all at 3.91 Å and half at 7.53 Å, +32. With the full k-points, and relaxed only where that promised a gain, the best other state lies within 0.1 meV per Cr of it. The list leaves out further states, from +15.4 up.", "Occupations of the d shells' natural orbitals, out of 1 for each spin, with U = 2.8 eV on Cr: Cr, majority 0.99 × 2, 0.98, 0.38, 0.35 and minority 0.24, 0.22, 0.08 × 3.", "Band gap (PBE+U): 1.52 eV, indirect, from the zone-boundary point k = (0, 0, 0.5) to a point near k = (0.31, 0, 0.5). Both edges belong to the majority spin. The least direct gap within one spin is 1.66 eV, at the zone-boundary point k = (0, 0, 0.5). Here k is in the reciprocal axes of the conventional cell."]}, "run_times": {"this_calculation": ["PBE+U single point, 18 runs (spin-polarised): from 3 s (6 atoms, 180 k-points, light settings) to 8 s (24 atoms, 16 k-points, light settings) on 4 vCPUs (AMD EPYC), summing to 92 s.", "PBE+U relaxation, 3 runs (spin-polarised): from 6 s (12 atoms, 40 k-points, 2 steps) to 16 s (12 atoms, 40 k-points, 12 steps) on 4 vCPUs (AMD EPYC), summing to 33 s.", "PBE+U relaxation, 5 runs (spin-polarised): from 4 s (6 atoms, 336 k-points, 2 steps) to 20 s (24 atoms, 112 k-points, 2 steps) on 16 vCPUs (AMD EPYC), summing to 45 s.", "PBE+U single point (6 atoms, 60 k-points, light settings): 2 s on 4 vCPUs (AMD EPYC).", "PBE+U single point with band energies, 3 runs (6 atoms, 448 k-points, spin-polarised): from 9 s (bands at 22 k-points) to 12 s (bands at 122 k-points) on 4 vCPUs (AMD EPYC), summing to 30 s.", "Together these used 22 vCPU-minutes."]}}